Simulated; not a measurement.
{"formula": "CuAl3As2Se2", "space_group": "P-4m2", "property": "point defect", "of": {"defect": "Fe on Cu's site"}, "method": {"name": "r²SCAN supercell at one k-point, searched from several starting structures in PBEsol, corrected for its size, and set against HSE06's band edges", "program": "VASP 6.6.1, with our DFT code for the band edges and the permittivity, and pydefect 0.10.1 for the correction", "known_error": "Twenty-nine levels of Ti to Cu, nearly all in tetrahedral semiconductors, were 0.2 eV from measured ones on average, but both in gaps of over 3.5 eV were 0.8 too high; formation energies were 0.5 eV off for Schottky and Frenkel pairs, nearly all in halides, and a like calculation of neutral oxygen vacancies was 0.8 eV off."}, "notes": ["Charges from +3 to −1 were calculated, in a supercell of 64 atoms whose images lie 11.2 Å apart. There, at one mean-value k-point, away from Γ, VASP relaxed 26 defect structures with PBEsol, and then, with r²SCAN, the best at each charge that the defect held. A relaxation stops, often at its first step in the second functional, once it is predicted to gain under 4 meV more in the first or 8 meV in the second, and that gain is counted. One that runs out of steps may have up to 50 meV left. The size correction (after Kumagai and Oba) uses a static permittivity of 9.4 to 9.7 by axis.", "Where Fe has a partly filled d or f shell, its levels are less sure, since r²SCAN misplaces such a shell.", "Only the nearest neighbours are listed, so longer bonds may be left out.", "The remaining notes are on the crystal's structure and ground state.", "r²SCAN puts Cu's and Ag's filled d levels too high, so such a compound's gap is typically 0.6 to 1.1 eV too narrow, and can close."], "caution": "Some of these results are doubtful; see the notes after them.", "structure": {"cell": {"a": 3.972, "c": 11.271}, "sites": [["Cu", "1a", 0, 0, 0], ["Al", "1d", 0, 0, 0.5], ["Al", "2f", 0.5, 0.5, 0.2469], ["As", "2g", 0, 0.5, 0.3728], ["Se", "2g", 0, 0.5, 0.8779]], "relaxed_in": "r²SCAN", "starting_structure": "a calculated one, made by putting other elements into a structure from the Materials Project or the Crystallography Open Database and relaxing it with the learned potential PET-OMat"}, "values": {"host_band_gap_eV": 2.03, "stable_charges": [1, 0], "transition_levels": [{"charges": "+1/0", "above_valence_band_eV": 1.26, "below_conduction_band_eV": 0.77}], "formation_energy_with_fermi_level_at_valence_band_top_eV": {"+1": -0.35, "0": 0.91}, "formation_energy_with_fermi_level_in_mid_gap_eV": 0.67, "growth_for_these_energies": {"favours_the_defect": "most", "chemical_potentials_from_elements_at_0_K_eV": {"Fe": -0.02, "Cu": -0.01}, "in_equilibrium_with": ["the phases into which the crystal would decompose, in its place", "solid AlAs from the Materials Project", "solid CuAlSe₂ from the Materials Project", "solid Fe₁₄As from our own calculations", "solid FeAs from the Materials Project", "solid CuAl₅Se₈ (structure by analogy)"]}, "unpaired_electrons": {"+1": 4, "0": 3}, "capture_of_a_carrier": {"charge_before": 0, "captures": "hole", "zero_phonon_line_eV": 1.26, "relaxation_energy_eV": 0.09, "mean_phonon_energy_meV": null, "huang_rhys_factor": null, "classical_barrier_to_nonradiative_capture_eV": null, "emission_peak_if_radiative_eV": 1.17, "emission_width_at_300_K_eV": 0.16}}, "ground_state": {"method": "r²SCAN", "program": "our DFT code", "energy_above_hull_meV_per_atom": 10, "magnetic_order": "none"}, "notes_on_the_results": {"notes": ["Aligned by the mean electrostatic potential, HSE06's valence-band top lies 0.62 eV below r²SCAN's, and its conduction-band bottom 0.02 eV above r²SCAN's, whose gap is 1.39 eV with the supercell's settings. Unless it is said below, a deep level stays put while those edges move, so its depth changes by that edge's shift.", "At a charge of +1, with four unpaired electrons and 91% of the atoms' spin on one Fe, it has 4 Se at 2.45 Å, where Cu had 4 Se at 2.42 Å. At a charge of 0, with three unpaired electrons and 97% of the atoms' spin on one Fe, it has 4 Se at 2.44 Å, where Cu had 4 Se at 2.42 Å.", "These energies put the crystal 10 meV per atom above its competing phases of other formulas, which is within the functional's error, so it is taken as level with them, which narrows the chemical potentials' range or fixes them.", "At a charge of 0 the defect can capture a hole from the valence-band top, which frees 1.26 eV. The atoms then move, by 0.9 amu^½ Å in mass-weighted distance, and give 0.09 eV to phonons, so the emission peaks at 1.17 eV. Of that relaxation, 0.04 eV is the correction for the cell's size, mostly for the ions' polarisation beyond it. The motion and its forces are only those within the cell. They relax too little within the cell for the phonons' energy to be told from noise, but by a classical estimate the band is 0.16 eV wide at half its height at 300 K. As it came, that energy is 37 meV, for a Huang–Rhys factor of 2.5, which is only for information. The two states' parabolas cross 3.8 eV up, which is the classical barrier to capture without light. Any error in HSE06's gap passes into these energies. This isn't the light of a transition within Fe's own d or f shells, which wasn't calculated. With so little relaxation the barrier can't be told from noise either. In our tests in GaN, this method's emission peaks were 0.15 to 0.9 eV too low.", "These numbers aren't settled, and are only for information. With the Fermi level at the valence-band top, the formation energy came out at 3.15 eV at a charge of +3.", "With the Fermi level less than 0.35 eV above the valence-band top its energy is below zero, so it would form until it had pushed the Fermi level back."]}, "run_times": {"this_property": ["Our DFT code, r²SCAN single point (8 atoms, 50 k-points): 8 s on 4 vCPUs (AMD EPYC).", "Our DFT code, HSE06 single point with band energies (8 atoms, 147 k-points, bands at 3 k-points): 88 s on 16 vCPUs (AMD EPYC).", "Our DFT code, r²SCAN single point with band energies (8 atoms, 150 k-points, bands at 4 k-points): 13 s on 4 vCPUs (AMD EPYC).", "Our DFT code, r²SCAN DFPT Γ-point phonons, permittivity and Born charges with their ground state (8 atoms, 128 k-points, further k-points of its own for the field's response): 41 s on 16 vCPUs (AMD EPYC).", "pydefect, finite-size charge corrections, 29 runs: 2 to 3 s each on 4 vCPUs, summing to 65 s.", "Its runs, timed or not, include those on the perfect crystal, and any on an element, but not those behind its hull of competing phases."]}}